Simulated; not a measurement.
{"formula": "CuSb3(PO4)6", "space_group": "R3", "property": "relaxed structure and formation energy", "method": {"name": "r²SCAN", "program": "dft", "known_error": "On oxides and halides in our tests, it missed measured formation enthalpies by 0.07 eV per atom and volumes by 1% on average. Its competing phases and elements may have used one too. Put on one zero, their energies agreed within 0.13 meV per atom in nine of ten, but about one magnetic run in fifty ended in another state."}, "notes": ["A learned potential took the relaxation's first steps, and DFT finished it. No distortion of lower symmetry was looked for, except any that an order of spins or orbitals brings, so the crystal may be unstable against one.", "The values with spin–orbit coupling rest on a further run, with no atom moved and the spins started along c. All the others leave it out.", "The hull is built from a list of measured and predicted phases of these elements, in the same method. Most of those were relaxed by a learned potential and then loosely by DFT, which in a few left the potential's cell as it was.", "In our tests the cohesive energies of 22 transition metals missed by 0.4 eV per atom on average, and a compound carries its elements' errors in proportion.", "A label such as Sb1 counts that element's sites, in the structure's order.", "The formation energy is relative to fcc Cu, rhombohedral Sb, black P (measured enthalpies usually start from red P or else from white P, which lies higher) and O₂ molecules.", "r²SCAN can choose the wrong magnetic order, or give one to a crystal that really has none."], "caution": "Some of these results are doubtful; see the notes after them.", "values": {"formation_energy_eV_per_atom": -1.95, "energy_above_hull_meV_per_atom": 0, "cohesive_energy_eV_per_atom": 4.89, "band_gap_eV": 1.62, "gap_is_direct": false, "least_direct_gap_eV": 1.73, "density_g_per_cm3": 3.8, "volume_Å3_per_atom": 12.83, "magnetic_order": "ferromagnetic", "kind_of_order_is_decided_in_this_method": false, "net_moment_μB_per_formula_unit": 2.0, "formation_energy_with_spin_orbit_eV_per_atom": -1.946, "band_gap_with_spin_orbit_eV": 1.61, "dimensions_of_bonding": 3, "is_polar": true, "nearest_neighbours_Å": {"P–O": 1.49, "Cu–O": 1.95, "Sb–O": 1.95}, "neighbours": {"Cu": "6 O (3 at 1.95 and 3 at 1.97 Å) [CuO₆ octahedron]", "Sb1, Sb2 and Sb3": "6 O at 1.95 to 1.96 Å [SbO₆ octahedron, angles 84 to 98°]", "P1 and P2": "4 O at 1.49 to 1.56 Å", "O1, O2, O4, O5, O6 and O7": "1 P at 1.54 to 1.56 Å and 1 Sb at 1.95 to 1.96 Å (P–O–Sb 135 to 152°)", "O3 and O8": "1 P at 1.49 to 1.50 Å and 1 Cu at 1.95 to 1.97 Å (P–O–Cu 135 to 139°)"}, "lowest_mixture_of_other_formulas": [{"formula": "SbO(PO4)", "space_group": "C2/c", "share_of_atoms": 0.618, "formation_energy_eV_per_atom": -1.939, "structure_is_from": "the Materials Project"}, {"formula": "CuP4O11", "space_group": "P-1", "share_of_atoms": 0.235, "formation_energy_eV_per_atom": -2.038, "structure_is_from": "the Materials Project"}, {"formula": "CuP2O6", "space_group": "C2/c", "share_of_atoms": 0.132, "formation_energy_eV_per_atom": -1.973, "structure_is_from": "the Materials Project"}, {"formula": "O2", "space_group": "C2/m", "share_of_atoms": 0.015, "formation_energy_eV_per_atom": -0.028, "structure_is_from": "the Materials Project"}], "energy_above_that_mixture_meV_per_atom": -11}, "structure": {"cell": {"a": 8.249, "c": 22.212}, "sites": [["Cu", "3a", 0, 0, -0.0001], ["Sb", "3a", 0, 0, 0.2087], ["Sb", "3a", 0, 0, 0.4937], ["Sb", "3a", 0, 0, 0.7016], ["P", "9b", 0.0036, 0.2839, 0.0983], ["P", "9b", 0.0052, 0.7126, 0.6022], ["O", "9b", 0.0324, 0.2022, 0.4404], ["O", "9b", 0.0849, 0.2223, 0.752], ["O", "9b", 0.0887, 0.2221, 0.0501], ["O", "9b", 0.1347, 0.6661, 0.208], ["O", "9b", 0.1439, 0.4616, 0.8266], ["O", "9b", 0.1657, 0.7001, 0.9292], ["O", "9b", 0.1963, 0.7526, 0.3177], ["O", "9b", 0.2011, 0.7589, 0.6155]], "relaxed_in": "r²SCAN", "before_relaxation": {"source": "a calculated one from the Alexandria database", "space_group": "R3", "cell": {"a": 8.365, "c": 22.46}, "sites": [["Cu", "3a", 0, 0, 0], ["Sb", "3a", 0, 0, 0.208], ["Sb", "3a", 0, 0, 0.4939], ["Sb", "3a", 0, 0, 0.7011], ["P", "9b", 0.0028, 0.2845, 0.0984], ["P", "9b", 0.0041, 0.7122, 0.6018], ["O", "9b", 0.032, 0.202, 0.4404], ["O", "9b", 0.0827, 0.2206, 0.7525], ["O", "9b", 0.0875, 0.2237, 0.0502], ["O", "9b", 0.134, 0.6671, 0.2075], ["O", "9b", 0.1437, 0.4583, 0.8266], ["O", "9b", 0.165, 0.6977, 0.9292], ["O", "9b", 0.1959, 0.753, 0.3174], ["O", "9b", 0.1988, 0.7569, 0.6145]]}}, "notes_on_the_results": {"notes": ["Through its 6 O, Cu shares corners with 6 P. Through its 6 O, each Sb shares corners with 6 P. Through its 4 O, each P shares corners with 1 Cu and 3 Sb.", "Learned potentials relaxed some other structures of this formula and put them higher, and DFT didn't calculate them, so one may still be lower.", "The relaxed crystal is itself among the listed phases, one from Alexandria.", "The magnetic order is undecided, since the lowest states are too close to rank with confidence. The spins lie 8.2 Å or more apart and hardly couple, so they would be paramagnetic at all but the lowest temperatures.", "The band gap runs from the top of the valence bands at the zone-boundary point k = (0, 0.5, 1) in the majority spin to the bottom of the conduction bands at the zone-boundary point k = (0, 0.5, 1) in the other. The least direct gap within one spin lies at a point near k = (0.15, −0.14, 0.84). Here k is in the reciprocal axes of the conventional cell.", "Without a U, the gap in r²SCAN of a compound with moments on an open d shell can be several times too narrow."]}, "run_times": {"relaxation_and_ground_state": ["The learned potential PET-MAD, first guess at the structure, which DFT may not use (34 atoms): 19 s on 4 vCPUs (AMD EPYC).", "r²SCAN single point, 9 runs (spin-polarised): from 13 s (34 atoms, 25 k-points, light settings) to 3.4 min (68 atoms, 64 k-points) on 16 vCPUs (AMD EPYC), summing to 6.8 min.", "r²SCAN single point (34 atoms, 25 k-points, light settings): 14 s on 4 vCPUs (AMD EPYC).", "r²SCAN relaxation (34 atoms, 25 k-points, spin-polarised, 7 steps): 31 s on 16 vCPUs (AMD EPYC).", "r²SCAN single point with band energies, 4 runs (34 atoms, spin-polarised): from 21 s (16 k-points, bands at 15 k-points) to 68 s (128 k-points, bands at 41 k-points) on 16 vCPUs (AMD EPYC), summing to 3.3 min.", "r²SCAN+SOC single point with band energies (34 atoms, 16 k-points, bands at 15 k-points): 2.8 min on 16 vCPUs (AMD EPYC).", "Together these used 3.6 vCPU-hours."]}}